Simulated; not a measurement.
{"formula": "K2LiAsO4", "space_group": "C2/m", "property": "refractive index and optical absorption", "method": {"name": "r²SCAN by independent particles, moved to HSE06's gap, without excitons, local fields, phonons or spin–orbit coupling", "program": "dft", "known_error": "In our tests on 54 crystals with direct gaps over 1.2 eV, it missed the refractive index measured below the gap by 3% on average, while Abbe numbers were about a quarter too high, and absorption near the edge was often only half the measured."}, "notes": ["The remaining notes are on the crystal's structure and ground state.", "The gap in r²SCAN is typically 20 to 30% too narrow, by our tests."], "values": {"refractive_index_at_long_wavelengths": 1.61, "electronic_permittivity": 2.58, "refractive_index_at_589_nm": 1.62, "birefringence_at_long_wavelengths": 0.01, "birefringence_at_589_nm": 0.01, "abbe_number": 58, "onset_of_direct_absorption_at_1_per_μm_eV": 6.6, "onset_above_band_gap_eV": 0.66, "onset_of_direct_absorption_at_10_per_μm_eV": 6.96, "direct_absorption_at_589_nm_per_μm": 0, "efficiency_of_an_ideal_solar_cell_0.5_μm_thick_by_direct_absorption_percent": 0.0}, "structure": {"cell": {"a": 8.319, "b": 7.664, "c": 7.507, "beta": 90.37}, "sites": [["K", "4g", 0, 0.2174, 0], ["K", "4i", 0.2934, 0, 0.3182], ["Li", "4h", 0, 0.1826, 0.5], ["As", "4i", 0.2883, 0, 0.7417], ["O", "4i", 0.103, 0, 0.6466], ["O", "4i", 0.2719, 0, 0.9666], ["O", "8j", 0.1104, 0.3199, 0.3245]], "relaxed_in": "r²SCAN", "starting_structure": "a guess, made by putting other elements into another crystal's structure, and relaxing or resizing it with learned potentials"}, "ground_state": {"method": "r²SCAN", "program": "dft", "energy_above_hull_meV_per_atom": 0, "magnetic_order": "none"}, "notes_on_the_results": {"notes": ["Every transition is moved up by 1.13 eV, which makes the least direct gap 5.93 eV, as in HSE06. That is also its band gap.", "The transition across r²SCAN's least direct gap, at Γ, is forbidden or nearly so: its Kane energy 2|p|²/m is under 0.01 eV. The first transition at that point whose mean Kane energy is 1 eV or more lies 0.67 eV higher.", "Direct absorption that is under 1 per μm, but can still matter in a thick piece, begins at the least direct gap of 5.93 eV.", "Some polarisation reaches 1 per μm at 6.58 eV, and at 6.68 eV all of them do, a spread of 0.11 eV. The first polarisation lies at 42° from a and the last at 40° from c, 87° apart.", "Up to 13 eV, the mean ε₂, smoothed by 0.1 eV, has peaks of 2.7 at 9.4 eV and 2.4 at 11.5 eV.", "The onsets share the error of HSE06's gap. In our tests on crystals other than halides to which it gave 4 to 6 eV, HSE06 missed 14 measured band gaps by 0.4 eV on average, nearly always too narrow, and 28 edges of absorption by as much, either way."]}, "run_times": {"this_property": ["HSE06 single point with band energies (16 atoms, 30 k-points, bands at 4 k-points): 17 s on 16 vCPUs (AMD EPYC).", "r²SCAN single point with independent-particle optics (16 atoms, 64 k-points, 111 bands, k·p interpolation between the k-points): 59 s on 4 vCPUs (Intel Xeon).", "r²SCAN single point with independent-particle optics (16 atoms, 64 k-points, 1 k-point for the optics, 32 empty bands): 26 s on 4 vCPUs (Intel Xeon).", "Together these used 10 vCPU-minutes."]}}